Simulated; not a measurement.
{"formula": "C20H25NO4", "space_group": "P1", "property": "Bader charges", "method": {"name": "r²SCAN+rVV10, with Bader's analysis of the density", "program": "our DFT code", "known_error": "In our tests on over 100 crystals, our DFT code's and VASP's mean charges of an element differed by 0.01 e in the median, and by about 0.3 e at most, in perchlorates, where our DFT code's match a calculation with all the electrons."}, "notes": ["Sites are numbered by element in the order of the structure's list, and are given only where an element's atoms differ by 0.05 e or more.", "A Bader charge is not an oxidation state: in a salt it's usually smaller, and in an alloy it also counts how the atoms share the space.", "Our own script averages the atoms' charges, and gives any maximum of the density on a bond between two like atoms of a non-metal or metalloid to those atoms.", "The remaining notes are on the crystal's structure and ground state.", "In a crystal of molecules, the gap in r²SCAN+rVV10 was typically 35 to 45% narrower than by G₀W₀ in our tests."], "structure": {"cell": {"a": 6.197, "b": 6.277, "c": 11.754, "alpha": 100.54, "beta": 97.39, "gamma": 92.37}, "sites": [["C", "1a", 0, 0, 0], ["C", "1a", 0.0142, 0.1243, 0.8036], ["C", "1a", 0.0283, 0.3862, 0.6881], ["C", "1a", 0.0513, 0.1873, 0.9376], ["C", "1a", 0.087, 0.5668, 0.6334], ["C", "1a", 0.1478, 0.2942, 0.7678], ["C", "1a", 0.1677, 0.8291, 0.9929], ["C", "1a", 0.2062, 0.9225, 0.5357], ["C", "1a", 0.2515, 0.3469, 0.3423], ["C", "1a", 0.3048, 0.6502, 0.6496], ["C", "1a", 0.3533, 0.3372, 0.8495], ["C", "1a", 0.3629, 0.8271, 0.6022], ["C", "1a", 0.4116, 0.3514, 0.0574], ["C", "1a", 0.4247, 0.3956, 0.2686], ["C", "1a", 0.4908, 0.6375, 0.2938], ["C", "1a", 0.6174, 0.2565, 0.2851], ["C", "1a", 0.7715, 0.8963, 0.9506], ["C", "1a", 0.8073, 0.2741, 0.6693], ["C", "1a", 0.9305, 0.6637, 0.5658], ["C", "1a", 0.9907, 0.8391, 0.517], ["H", "1a", -0.0009, 0.0721, 0.0918], ["H", "1a", 0.0688, 0.9615, 0.775], ["H", "1a", 0.1159, 0.6962, 0.0338], ["H", "1a", 0.114, 0.4476, 0.3306], ["H", "1a", 0.1824, 0.7601, 0.9019], ["H", "1a", 0.1919, 0.1763, 0.3176], ["H", "1a", 0.254, 0.0613, 0.4998], ["H", "1a", 0.3291, 0.8941, 0.0368], ["H", "1a", 0.3211, 0.381, 0.4343], ["H", "1a", 0.3512, 0.728, 0.2685], ["H", "1a", 0.4152, 0.5072, 0.87], ["H", "1a", 0.4299, 0.5724, 0.6969], ["H", "1a", 0.4835, 0.2402, 0.8172], ["H", "1a", 0.5307, 0.892, 0.6172], ["H", "1a", 0.54, 0.6904, 0.3876], ["H", "1a", 0.5626, 0.0845, 0.2617], ["H", "1a", 0.6244, 0.6744, 0.2473], ["H", "1a", 0.6889, 0.291, 0.377], ["H", "1a", 0.6506, 0.0181, 0.9509], ["H", "1a", 0.7412, 0.29, 0.2318], ["H", "1a", 0.7241, 0.779, 0.0025], ["H", "1a", 0.7661, 0.8091, 0.8604], ["H", "1a", 0.7623, 0.6004, 0.5523], ["H", "1a", 0.8676, 0.9123, 0.465], ["H", "1a", 0.9469, 0.3197, 0.9642], ["O", "1a", 0.3088, 0.3306, 0.1486], ["O", "1a", 0.596, 0.4326, 0.0619], ["O", "1a", 0.646, 0.2936, 0.6034], ["O", "1a", 0.8003, 0.1323, 0.7451], ["N", "1a", 0.2842, 0.2694, 0.9541]], "relaxed_in": "r²SCAN+rVV10", "starting_structure": "a measured one from the Crystallography Open Database"}, "values": {"mean_charges_e": {"C": 0.25, "H": 0.04, "O": -1.19, "N": -1.2}, "charges_of_unlike_sites_e": {"C1": 0.08, "C2": 0.47, "C3": 0.01, "C4": 0.34, "C5": -0.01, "C6": -0.06, "C7": -0.02, "C8": -0.04, "C9": -0.01, "C10": -0.05, "C11": 0.34, "C12": -0.04, "C13": 2.14, "C14": 0.45, "C15": -0.02, "C16": -0.03, "C17": -0.03, "C18": 1.58, "C19": -0.05, "C20": -0.04, "H1": 0.03, "H2": 0.08, "H3": 0.01, "H4": 0.02, "H5": -0.01, "H6": 0.01, "H7": 0.07, "H8": 0.02, "H9": 0.04, "H10": 0.01, "H11": 0.07, "H12": 0.06, "H13": 0.1, "H14": 0.08, "H15": 0.01, "H16": 0.01, "H17": 0.04, "H18": 0.03, "H19": 0.02, "H20": 0.04, "H21": 0.04, "H22": -0.01, "H23": 0.09, "H24": 0.05, "H25": 0.06, "O1": -1.15, "O2": -1.26, "O3": -1.23, "O4": -1.13}, "mean_basin_volumes_Å3": {"C": 8.9, "H": 6.8, "O": 15.7, "N": 10.6}}, "ground_state": {"method": "r²SCAN+rVV10", "program": "our DFT code", "energy_above_hull_meV_per_atom": 150, "magnetic_order": "none"}, "notes_on_the_results": {"notes": ["The basins leave out 5% of the cell, where the density is under 0.001 electrons per bohr³.", "The remaining notes are on the crystal's structure and ground state.", "Its volume ends 5% smaller than in the measured structure from which it began. The calculation leaves out thermal and zero-point expansion."]}, "run_times": {"this_property": ["Our DFT code, r²SCAN+rVV10 single point with Bader charges (50 atoms, 96 k-points): 23 s on 16 vCPUs (AMD EPYC)."]}}